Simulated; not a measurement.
{"material": "amorphous Al₂Si₂O₇ on Ge", "family": "amorphous insulators on silicon, germanium and other cubic channels", "design": {"channel": "Ge", "host": "Al", "guest": "Si", "share": 0.5, "nitrogen": 0}, "what": "one periodic stack of amorphous Al₂Si₂O₇ and Ge(001), with two interfaces", "formula": "Al26Ge88O107Si26", "method": "A stack is periodic, with two abrupt interfaces on Ge(001), and has no native oxide, interlayer, hydrogen or fixed charge. The insulator has just enough extra anions to take the electrons of the faces' cut bonds. The insulator was melted and quenched between the faces by the learned potential PET-MAD, with every mass set to 25 u, under restraints that keep the channel whole, its back bonds free of anions, the anions apart and the film unpolarised. Then r²SCAN relaxed it for up to about eight steps at one k-point, with the channel's inner planes held, and lined up the two sides by the potentials at their atoms. The insulator's edges are medians over 6 cells of the glass alone, which PET-MAD quenched and r²SCAN relaxed. They are from PBE0 with 1/ε∞ of exact exchange, in one snapshot of PET-MAD's zero-point and 300 K vibrations. The channel's edges are HSE06's at r²SCAN's lattice, with the valence edge raised as spin–orbit coupling raises r²SCAN's. The code is our DFT code, but for the channel's lattice and spin–orbit shift and the glass's ε∞, which are VASP's.", "check_against_measurements": {"summary": "This method failed its check, against internal photoemission from one group on 12 channels and photoemission from seven groups on silicon. Between channels, a change in the insulator's conduction edge over the channel's valence edge was 0.68 eV off (root mean square), where 0.5 was allowed and predicting no change gives 0.70. A change of insulator was 0.69 eV off for electrons, against 0.64, and 0.87 for holes, against 0.92. Without silica, both were about twice as far off as predicting no change. Against internal photoemission, the conduction edges of insulators other than silica lay 0.5 eV too low on silicon, on average, and 0.5 eV too high on germanium. Barriers for holes were 0.7 eV too high on average, and Al₂O₃'s and HfO₂'s on silicon 0.9 to 2.3 eV too high. Nine of the alloy channels weren't compared, SiGe among them. The channel's gap, which the barrier for electrons subtracts, is unchecked, as are the density, the permittivity and the bonds.", "properties": {}}, "caveats": ["The potential feels no long-range field, and it sets where the ions near the interface end up, and so the interface's dipole. Melting eight pairs again in r²SCAN moved their mean barriers by up to 0.7 eV, and the standard errors leave that out.", "A stack has a gap if r²SCAN gives it over 0.3 eV at its one k-point. The others are averaged in, and the mean is unsound if they are the majority.", "By our own rule, a cell is partly crystallised if its cations' strongest Bragg peak is over half a perfect crystal's. Glassy ones have 0.15 to 0.4 of it, and some lie between.", "The hybrid's gaps of these glasses can miss those of real films by about 2 eV either way. Silica's is 9.9 eV against a measured 8.9 (Afanas'ev and Stesmans, 2000)."], "against_photoemission": "This very pair wasn't compared. In the check's Al₂O₃ on Ge, the insulator's conduction edge over the channel's valence edge is 0.58 eV above one group's measured value, and the barrier for holes is 0.48 eV above what follows from that group's gap of the insulator. This design may miss by another amount.", "this_stack": {"electron_barrier_ev": 3.637, "hole_barrier_ev": 4.299, "r2scan_gap_at_one_k_point_ev": 0.849}, "mean_of_all_stacks": {"electron_barrier_ev": 4.314, "hole_barrier_ev": 3.623, "percent_with_a_gap": 60.0}, "partly_crystallised": false, "strongest_bragg_peak_of_the_cations": 0.198, "mean_atom_of_the_channel_faces": {"bonds_to_insulator_anions": 2.0, "bonds_to_insulator_cations": 0.062, "bonds_along_the_face": 0.0, "share_with_under_four_bonds": 0.0}, "largest_force_left_ev_angstrom": 0.113, "quench_ps": 13.8, "structure_from_learned_potential": {"lattice_angstrom": [[11.361, 0.0, 0.0], [0.0, 11.361, 0.0], [0.0, 0.0, 33.607]], "sites_fractional": [["Ge", 0.9949, 0.9706, 0.4183], ["Ge", 0.2787, 0.297, 0.426], ["Ge", 0.9962, 0.4921, 0.4056], ["Ge", 0.2002, 0.6955, 0.4204], ["Ge", 0.5267, 0.0207, 0.4314], ["Ge", 0.7849, 0.3045, 0.424], ["Ge", 0.5058, 0.4829, 0.4182], ["Ge", 0.7872, 0.7559, 0.4243], ["Ge", 0.1374, 0.3667, 0.3744], ["Ge", 0.3779, 0.1264, 0.3882], ["Ge", 0.1329, 0.862, 0.3765], ["Ge", 0.3755, 0.6222, 0.3837], ["Ge", 0.6368, 0.3766, 0.3753], ["Ge", 0.8765, 0.1305, 0.3868], ["Ge", 0.6357, 0.8782, 0.3875], ["Ge", 0.8708, 0.6293, 0.3729], ["Ge", 0.9995, 0.2433, 0.3386], ["Ge", 0.2573, 0.0025, 0.3406], ["Ge", 0.0008, 0.7518, 0.3346], ["Ge", 0.2562, 0.5046, 0.3366], ["Ge", 0.499, 0.2453, 0.3399], ["Ge", 0.7515, 0.0036, 0.3415], ["Ge", 0.5033, 0.7554, 0.3427], ["Ge", 0.7507, 0.5028, 0.334], ["Ge", 0.125, 0.125, 0.2958], ["Ge", 0.375, 0.375, 0.2958], ["Ge", 0.125, 0.625, 0.2958], ["Ge", 0.375, 0.875, 0.2958], ["Ge", 0.625, 0.125, 0.2958], ["Ge", 0.875, 0.375, 0.2958], ["Ge", 0.625, 0.625, 0.2958], ["Ge", 0.875, 0.875, 0.2958], ["Ge", 0.0, 0.0, 0.2535], ["Ge", 0.25, 0.25, 0.2535], ["Ge", 0.0, 0.5, 0.2535], ["Ge", 0.25, 0.75, 0.2535], ["Ge", 0.5, 0.0, 0.2535], ["Ge", 0.75, 0.25, 0.2535], ["Ge", 0.5, 0.5, 0.2535], ["Ge", 0.75, 0.75, 0.2535], ["Ge", 0.125, 0.375, 0.2113], ["Ge", 0.375, 0.125, 0.2113], ["Ge", 0.125, 0.875, 0.2113], ["Ge", 0.375, 0.625, 0.2113], ["Ge", 0.625, 0.375, 0.2113], ["Ge", 0.875, 0.125, 0.2113], ["Ge", 0.625, 0.875, 0.2113], ["Ge", 0.875, 0.625, 0.2113], ["Ge", 0.0, 0.25, 0.169], ["Ge", 0.25, 0.0, 0.169], ["Ge", 0.0, 0.75, 0.169], ["Ge", 0.25, 0.5, 0.169], ["Ge", 0.5, 0.25, 0.169], ["Ge", 0.75, 0.0, 0.169], ["Ge", 0.5, 0.75, 0.169], ["Ge", 0.75, 0.5, 0.169], ["Ge", 0.125, 0.125, 0.1268], ["Ge", 0.375, 0.375, 0.1268], ["Ge", 0.125, 0.625, 0.1268], ["Ge", 0.375, 0.875, 0.1268], ["Ge", 0.625, 0.125, 0.1268], ["Ge", 0.875, 0.375, 0.1268], ["Ge", 0.625, 0.625, 0.1268], ["Ge", 0.875, 0.875, 0.1268], ["Ge", 0.0039, 0.9926, 0.0852], ["Ge", 0.2511, 0.2498, 0.0851], ["Ge", 0.9987, 0.499, 0.0831], ["Ge", 0.2596, 0.7472, 0.0852], ["Ge", 0.4977, 0.0035, 0.0816], ["Ge", 0.7466, 0.2527, 0.0835], ["Ge", 0.5051, 0.4996, 0.0847], ["Ge", 0.7559, 0.7506, 0.0814], ["Ge", 0.1283, 0.3732, 0.043], ["Ge", 0.3739, 0.1381, 0.0393], ["Ge", 0.1339, 0.8661, 0.0439], ["Ge", 0.3915, 0.6311, 0.0426], ["Ge", 0.6268, 0.3824, 0.0396], ["Ge", 0.8779, 0.1232, 0.0467], ["Ge", 0.6273, 0.88, 0.0398], ["Ge", 0.8887, 0.6251, 0.0367], ["Ge", 0.0095, 0.232, 0.0034], ["Ge", 0.2274, 0.0181, 0.0032], ["Ge", 0.065, 0.7063, 0.9989], ["Ge", 0.265, 0.4982, 0.0065], ["Ge", 0.4719, 0.2956, 0.9961], ["Ge", 0.7641, 0.0031, 0.0006], ["Ge", 0.5347, 0.7315, 0.9965], ["Ge", 0.7424, 0.5174, 0.9954], ["Si", 0.0851, 0.4569, 0.8684], ["O", 0.0832, 0.7683, 0.7947], ["O", 0.6995, 0.3974, 0.8672], ["O", 0.922, 0.1771, 0.7513], ["Al", 0.0939, 0.4922, 0.7019], ["O", 0.4261, 0.3495, 0.4272], ["O", 0.6288, 0.1112, 0.4585], ["O", 0.2292, 0.7278, 0.5747], ["Al", 0.2556, 0.73, 0.5218], ["O", 0.5796, 0.5252, 0.4605], ["O", 0.3032, 0.335, 0.7863], ["O", 0.8415, 0.7678, 0.8376], ["O", 0.9118, 0.8476, 0.438], ["O", 0.8344, 0.5459, 0.6089], ["O", 0.7345, 0.0939, 0.9587], ["Si", 0.1194, 0.8692, 0.7587], ["Al", 0.6559, 0.2528, 0.8433], ["Al", 0.1841, 0.697, 0.8317], ["Al", 0.7109, 0.2504, 0.6842], ["Al", 0.1643, 0.22, 0.6792], ["O", 0.0405, 0.0825, 0.5395], ["Si", 0.4659, 0.7708, 0.7316], ["Si", 0.8579, 0.4352, 0.6422], ["O", 0.9768, 0.7195, 0.5115], ["O", 0.1056, 0.1084, 0.9834], ["O", 0.4038, 0.938, 0.8911], ["Al", 0.8378, 0.6684, 0.5136], ["O", 0.2906, 0.598, 0.8101], ["Si", 0.2348, 0.4361, 0.5091], ["O", 0.1119, 0.3564, 0.6839], ["O", 0.4664, 0.3221, 0.7379], ["Al", 0.0945, 0.0884, 0.5923], ["O", 0.2248, 0.3949, 0.4629], ["O", 0.5544, 0.2334, 0.6692], ["O", 0.3815, 0.568, 0.6116], ["Si", 0.3745, 0.9847, 0.7718], ["Si", 0.235, 0.2397, 0.539], ["O", 0.4038, 0.7591, 0.5124], ["Si", 0.2289, 0.2495, 0.8968], ["Si", 0.8113, 0.257, 0.7656], ["O", 0.7371, 0.7147, 0.5559], ["O", 0.3862, 0.1265, 0.7673], ["O", 0.832, 0.9193, 0.5409], ["Al", 0.445, 0.1997, 0.6294], ["O", 0.7184, 0.563, 0.726], ["Al", 0.2183, 0.4719, 0.7884], ["O", 0.7942, 0.4614, 0.9507], ["O", 0.7272, 0.5363, 0.8037], ["O", 0.4491, 0.7508, 0.8525], ["O", 0.7049, 0.2372, 0.7347], ["O", 0.6199, 0.8608, 0.5109], ["O", 0.0022, 0.7215, 0.6192], ["O", 0.2881, 0.2252, 0.8542], ["O", 0.8548, 0.3956, 0.7594], ["O", 0.8955, 0.4095, 0.4366], ["Al", 0.194, 0.2537, 0.8161], ["Si", 0.4764, 0.8777, 0.5088], ["Si", 0.7705, 0.7528, 0.8789], ["O", 0.0849, 0.5941, 0.4317], ["O", 0.2438, 0.782, 0.6464], ["O", 0.9443, 0.5293, 0.6683], ["Si", 0.801, 0.5262, 0.7625], ["O", 0.2495, 0.5703, 0.5155], ["Al", 0.6751, 0.4673, 0.4955], ["O", 0.2425, 0.931, 0.7684], ["Al", 0.885, 0.0627, 0.5459], ["O", 0.0474, 0.7883, 0.9551], ["O", 0.1164, 0.9481, 0.6049], ["O", 0.7901, 0.1445, 0.5162], ["Si", 0.4295, 0.259, 0.7799], ["O", 0.2908, 0.9658, 0.9603], ["O", 0.1121, 0.1696, 0.8974], ["O", 0.4142, 0.9543, 0.8163], ["O", 0.4632, 0.4431, 0.6713], ["O", 0.1304, 0.5101, 0.7509], ["Al", 0.9402, 0.7132, 0.8048], ["O", 0.0675, 0.1645, 0.6403], ["O", 0.8524, 0.8844, 0.9829], ["Si", 0.9245, 0.1924, 0.6332], ["O", 0.4684, 0.062, 0.6143], ["Al", 0.1494, 0.0244, 0.5086], ["O", 0.8255, 0.1663, 0.6651], ["O", 0.4523, 0.9135, 0.7393], ["O", 0.9608, 0.9845, 0.9222], ["O", 0.6517, 0.1714, 0.8874], ["O", 0.4922, 0.7879, 0.9512], ["O", 0.1666, 0.597, 0.9806], ["O", 0.5909, 0.462, 0.5405], ["Si", 0.046, 0.1096, 0.7549], ["O", 0.5674, 0.223, 0.5272], ["O", 0.2282, 0.1777, 0.5815], ["O", 0.7995, 0.7159, 0.6618], ["O", 0.3381, 0.2401, 0.6693], ["O", 0.1679, 0.8779, 0.5228], ["O", 0.9506, 0.4394, 0.8814], ["O", 0.9238, 0.3312, 0.6195], ["Si", 0.9304, 0.8616, 0.9425], ["Si", 0.497, 0.9436, 0.5901], ["Si", 0.4508, 0.3148, 0.6916], ["O", 0.8616, 0.7662, 0.915], ["Si", 0.7078, 0.8588, 0.5498], ["O", 0.53, 0.0317, 0.9363], ["O", 0.0168, 0.966, 0.759], ["O", 0.7711, 0.2319, 0.8105], ["Al", 0.8128, 0.4623, 0.9006], ["O", 0.0637, 0.9758, 0.4664], ["O", 0.5585, 0.2551, 0.9544], ["Si", 0.3694, 0.8664, 0.8508], ["O", 0.4509, 0.8215, 0.6072], ["O", 0.1936, 0.756, 0.4678], ["Si", 0.22, 0.724, 0.6903], ["O", 0.7338, 0.6051, 0.8788], ["O", 0.7455, 0.3909, 0.6651], ["O", 0.9495, 0.24, 0.9559], ["O", 0.445, 0.9669, 0.5452], ["O", 0.1235, 0.3956, 0.8249], ["Al", 0.1293, 0.8022, 0.6075], ["O", 0.4443, 0.941, 0.4661], ["O", 0.6407, 0.925, 0.5858], ["O", 0.79, 0.5238, 0.5258], ["O", 0.4926, 0.6993, 0.7716], ["O", 0.3661, 0.404, 0.9794], ["O", 0.9101, 0.1101, 0.5948], ["Si", 0.9033, 0.6482, 0.6396], ["O", 0.1419, 0.3498, 0.5327], ["Al", 0.0225, 0.1185, 0.9337], ["O", 0.0924, 0.5983, 0.8561], ["O", 0.3478, 0.3421, 0.5295], ["O", 0.2427, 0.1454, 0.5029], ["O", 0.2348, 0.8273, 0.85], ["O", 0.6373, 0.6236, 0.98], ["Si", 0.6709, 0.1893, 0.4971], ["O", 0.1344, 0.1257, 0.7178], ["Al", 0.7008, 0.5586, 0.5721], ["O", 0.7097, 0.3192, 0.4741], ["Al", 0.538, 0.8788, 0.9138], ["Al", 0.4443, 0.6428, 0.8161], ["O", 0.5674, 0.7535, 0.6985], ["O", 0.4696, 0.34, 0.6012], ["O", 0.1104, 0.1505, 0.7949], ["Al", 0.0597, 0.8216, 0.4881], ["O", 0.3432, 0.7202, 0.7137], ["O", 0.608, 0.537, 0.6142], ["Si", 0.4825, 0.4801, 0.6247], ["Si", 0.6236, 0.1438, 0.933], ["Al", 0.4966, 0.3428, 0.548], ["O", 0.5267, 0.2663, 0.8138], ["O", 0.3242, 0.1953, 0.9283], ["O", 0.1804, 0.391, 0.8985], ["Al", 0.3715, 0.0496, 0.9275], ["O", 0.5243, 0.5323, 0.8389], ["O", 0.7634, 0.6816, 0.468], ["O", 0.6606, 0.8374, 0.8866], ["O", 0.1263, 0.8, 0.7169], ["Si", 0.6606, 0.5206, 0.8447], ["Al", 0.6902, 0.6726, 0.6936], ["O", 0.9034, 0.6243, 0.7668], ["O", 0.1672, 0.6015, 0.6777], ["Al", 0.344, 0.7158, 0.6099]]}, "structure_after_r2scan": {"lattice_angstrom": [[11.361, 0.0, 0.0], [0.0, 11.361, 0.0], [0.0, 0.0, 33.607]], "sites_fractional": [["Ge", 0.9909, 0.9694, 0.417], ["Ge", 0.2756, 0.2952, 0.4242], ["Ge", 0.993, 0.4879, 0.406], ["Ge", 0.1929, 0.6951, 0.4199], ["Ge", 0.518, 0.0134, 0.4309], ["Ge", 0.7792, 0.3038, 0.424], ["Ge", 0.4989, 0.4802, 0.4184], ["Ge", 0.785, 0.7546, 0.4245], ["Ge", 0.134, 0.3652, 0.374], ["Ge", 0.3755, 0.1228, 0.3883], ["Ge", 0.1286, 0.8612, 0.3759], ["Ge", 0.3701, 0.6204, 0.3847], ["Ge", 0.6322, 0.3769, 0.3755], ["Ge", 0.8712, 0.1287, 0.387], ["Ge", 0.6336, 0.8766, 0.3878], ["Ge", 0.8685, 0.6257, 0.3737], ["Ge", 0.997, 0.2414, 0.3382], ["Ge", 0.2549, 0.0009, 0.3398], ["Ge", 0.9974, 0.749, 0.3344], ["Ge", 0.254, 0.5031, 0.3365], ["Ge", 0.497, 0.2435, 0.3397], ["Ge", 0.7488, 0.0015, 0.3409], ["Ge", 0.5006, 0.7523, 0.3425], ["Ge", 0.7486, 0.5008, 0.3338], ["Ge", 0.125, 0.125, 0.2958], ["Ge", 0.375, 0.375, 0.2958], ["Ge", 0.125, 0.625, 0.2958], ["Ge", 0.375, 0.875, 0.2958], ["Ge", 0.625, 0.125, 0.2958], ["Ge", 0.875, 0.375, 0.2958], ["Ge", 0.625, 0.625, 0.2958], ["Ge", 0.875, 0.875, 0.2958], ["Ge", 0.0, 0.0, 0.2535], ["Ge", 0.25, 0.25, 0.2535], ["Ge", 0.0, 0.5, 0.2535], ["Ge", 0.25, 0.75, 0.2535], ["Ge", 0.5, 0.0, 0.2535], ["Ge", 0.75, 0.25, 0.2535], ["Ge", 0.5, 0.5, 0.2535], ["Ge", 0.75, 0.75, 0.2535], ["Ge", 0.125, 0.375, 0.2113], ["Ge", 0.375, 0.125, 0.2113], ["Ge", 0.125, 0.875, 0.2113], ["Ge", 0.375, 0.625, 0.2113], ["Ge", 0.625, 0.375, 0.2113], ["Ge", 0.875, 0.125, 0.2113], ["Ge", 0.625, 0.875, 0.2113], ["Ge", 0.875, 0.625, 0.2113], ["Ge", 0.0, 0.25, 0.169], ["Ge", 0.25, 0.0, 0.169], ["Ge", 0.0, 0.75, 0.169], ["Ge", 0.25, 0.5, 0.169], ["Ge", 0.5, 0.25, 0.169], ["Ge", 0.75, 0.0, 0.169], ["Ge", 0.5, 0.75, 0.169], ["Ge", 0.75, 0.5, 0.169], ["Ge", 0.125, 0.125, 0.1268], ["Ge", 0.375, 0.375, 0.1268], ["Ge", 0.125, 0.625, 0.1268], ["Ge", 0.375, 0.875, 0.1268], ["Ge", 0.625, 0.125, 0.1268], ["Ge", 0.875, 0.375, 0.1268], ["Ge", 0.625, 0.625, 0.1268], ["Ge", 0.875, 0.875, 0.1268], ["Ge", 0.9994, 0.9943, 0.0857], ["Ge", 0.2477, 0.2518, 0.0857], ["Ge", 0.9952, 0.5009, 0.0839], ["Ge", 0.2547, 0.7505, 0.0859], ["Ge", 0.4939, 0.0061, 0.0828], ["Ge", 0.7433, 0.2534, 0.0842], ["Ge", 0.5027, 0.5013, 0.0851], ["Ge", 0.7532, 0.7523, 0.0817], ["Ge", 0.1214, 0.3729, 0.0439], ["Ge", 0.3672, 0.1374, 0.0398], ["Ge", 0.1249, 0.8652, 0.0443], ["Ge", 0.3834, 0.6314, 0.0439], ["Ge", 0.6201, 0.38, 0.0399], ["Ge", 0.8681, 0.1197, 0.0467], ["Ge", 0.6192, 0.8804, 0.0411], ["Ge", 0.8806, 0.6232, 0.0371], ["Ge", 0.0005, 0.231, 0.0061], ["Ge", 0.217, 0.0188, 0.0058], ["Ge", 0.0541, 0.7059, 0.9996], ["Ge", 0.2568, 0.4989, 0.0083], ["Ge", 0.4622, 0.2958, 0.9975], ["Ge", 0.7523, 0.0004, 0.0004], ["Ge", 0.5231, 0.7335, 0.9987], ["Ge", 0.7303, 0.5179, 0.9965], ["Si", 0.0657, 0.4565, 0.8716], ["O", 0.055, 0.7692, 0.7938], ["O", 0.6768, 0.4016, 0.8671], ["O", 0.9044, 0.183, 0.7527], ["Al", 0.071, 0.4893, 0.7029], ["O", 0.4225, 0.3462, 0.4293], ["O", 0.6174, 0.1074, 0.4576], ["O", 0.2075, 0.7237, 0.5738], ["Al", 0.2333, 0.7282, 0.5207], ["O", 0.5717, 0.5233, 0.461], ["O", 0.28, 0.3374, 0.7878], ["O", 0.8126, 0.7754, 0.8348], ["O", 0.9167, 0.8401, 0.4387], ["O", 0.8157, 0.5399, 0.6092], ["O", 0.7172, 0.0894, 0.9585], ["Si", 0.0977, 0.871, 0.7583], ["Al", 0.6349, 0.256, 0.8436], ["Al", 0.155, 0.6979, 0.8327], ["Al", 0.6903, 0.2473, 0.6847], ["Al", 0.1445, 0.2185, 0.6797], ["O", 0.02, 0.0797, 0.5393], ["Si", 0.447, 0.7764, 0.7329], ["Si", 0.84, 0.43, 0.6426], ["O", 0.9627, 0.717, 0.5115], ["O", 0.0936, 0.1069, 0.9861], ["O", 0.3764, 0.9341, 0.8935], ["Al", 0.8236, 0.6659, 0.514], ["O", 0.2616, 0.6014, 0.8091], ["Si", 0.2171, 0.4324, 0.5077], ["O", 0.0945, 0.3558, 0.6836], ["O", 0.4419, 0.3228, 0.7383], ["Al", 0.0708, 0.0857, 0.5927], ["O", 0.2157, 0.3876, 0.4619], ["O", 0.5338, 0.2321, 0.6701], ["O", 0.3623, 0.5664, 0.6115], ["Si", 0.3517, 0.9869, 0.774], ["Si", 0.2121, 0.2388, 0.5397], ["O", 0.3834, 0.7574, 0.513], ["Si", 0.2095, 0.2493, 0.8991], ["Si", 0.791, 0.2612, 0.7661], ["O", 0.7196, 0.711, 0.5565], ["O", 0.3618, 0.1287, 0.7694], ["O", 0.8123, 0.9155, 0.5419], ["Al", 0.4267, 0.1985, 0.6299], ["O", 0.685, 0.5567, 0.7244], ["Al", 0.1897, 0.472, 0.7896], ["O", 0.7726, 0.4647, 0.9503], ["O", 0.7018, 0.5388, 0.8029], ["O", 0.4159, 0.7506, 0.8531], ["O", 0.6855, 0.2365, 0.7353], ["O", 0.6008, 0.856, 0.5114], ["O", 0.9817, 0.7163, 0.6192], ["O", 0.269, 0.2278, 0.8564], ["O", 0.8311, 0.4005, 0.7593], ["O", 0.8913, 0.4058, 0.4373], ["Al", 0.1738, 0.2541, 0.8183], ["Si", 0.4578, 0.8746, 0.5085], ["Si", 0.7475, 0.7569, 0.8772], ["O", 0.0815, 0.5903, 0.4319], ["O", 0.2185, 0.7764, 0.6455], ["O", 0.9256, 0.5254, 0.6687], ["Si", 0.7713, 0.5289, 0.7608], ["O", 0.2293, 0.5672, 0.5139], ["Al", 0.6618, 0.4609, 0.4962], ["O", 0.2214, 0.9297, 0.7688], ["Al", 0.8657, 0.0585, 0.5463], ["O", 0.0268, 0.779, 0.9547], ["O", 0.0944, 0.9447, 0.6042], ["O", 0.7687, 0.1411, 0.5183], ["Si", 0.406, 0.2617, 0.7807], ["O", 0.2762, 0.9652, 0.9625], ["O", 0.095, 0.1662, 0.8994], ["O", 0.3838, 0.9594, 0.8195], ["O", 0.4445, 0.4423, 0.6711], ["O", 0.0936, 0.5005, 0.7532], ["Al", 0.9046, 0.7303, 0.7986], ["O", 0.0456, 0.1562, 0.6427], ["O", 0.8327, 0.8765, 0.9825], ["Si", 0.9041, 0.1856, 0.6346], ["O", 0.4498, 0.062, 0.6135], ["Al", 0.1313, 0.0214, 0.5092], ["O", 0.802, 0.1594, 0.6654], ["O", 0.4361, 0.9178, 0.7432], ["O", 0.9468, 0.9832, 0.9253], ["O", 0.6334, 0.1728, 0.8876], ["O", 0.4777, 0.7882, 0.9534], ["O", 0.1582, 0.5985, 0.9826], ["O", 0.5754, 0.4572, 0.541], ["Si", 0.027, 0.1131, 0.7567], ["O", 0.5474, 0.2232, 0.5248], ["O", 0.2, 0.1812, 0.5828], ["O", 0.7787, 0.7099, 0.662], ["O", 0.3182, 0.2391, 0.6694], ["O", 0.1451, 0.8741, 0.5222], ["O", 0.9295, 0.4392, 0.883], ["O", 0.9057, 0.3246, 0.6207], ["Si", 0.9131, 0.8574, 0.9424], ["Si", 0.4761, 0.9415, 0.5898], ["Si", 0.43, 0.3147, 0.6917], ["O", 0.8427, 0.7713, 0.9121], ["Si", 0.6879, 0.8543, 0.5503], ["O", 0.5111, 0.0311, 0.9357], ["O", 0.9956, 0.969, 0.7594], ["O", 0.7507, 0.2367, 0.8111], ["Al", 0.7904, 0.466, 0.9002], ["O", 0.0543, 0.9806, 0.4652], ["O", 0.5445, 0.2527, 0.9552], ["Si", 0.338, 0.8674, 0.8527], ["O", 0.426, 0.822, 0.6079], ["O", 0.1783, 0.758, 0.4669], ["Si", 0.2002, 0.7263, 0.6905], ["O", 0.7136, 0.6087, 0.8775], ["O", 0.727, 0.3862, 0.6653], ["O", 0.9366, 0.239, 0.9591], ["O", 0.4264, 0.965, 0.5447], ["O", 0.1032, 0.3949, 0.828], ["Al", 0.1065, 0.7986, 0.6058], ["O", 0.4306, 0.9374, 0.4655], ["O", 0.6194, 0.9193, 0.5863], ["O", 0.7746, 0.5216, 0.5261], ["O", 0.4686, 0.7002, 0.7723], ["O", 0.3595, 0.4062, 0.9811], ["O", 0.8928, 0.1056, 0.5954], ["Si", 0.8829, 0.6433, 0.6396], ["O", 0.1204, 0.3479, 0.5303], ["Al", 0.0082, 0.117, 0.9366], ["O", 0.0801, 0.5968, 0.8615], ["O", 0.3267, 0.3412, 0.5312], ["O", 0.2266, 0.141, 0.5053], ["O", 0.2027, 0.8304, 0.8508], ["O", 0.6272, 0.6275, 0.9832], ["Si", 0.6543, 0.1867, 0.4962], ["O", 0.1176, 0.1302, 0.7203], ["Al", 0.6827, 0.555, 0.572], ["O", 0.7001, 0.3152, 0.4739], ["Al", 0.5143, 0.8774, 0.9144], ["Al", 0.416, 0.644, 0.8163], ["O", 0.5511, 0.7607, 0.7007], ["O", 0.452, 0.3378, 0.6013], ["O", 0.0902, 0.1495, 0.7975], ["Al", 0.0389, 0.8201, 0.4849], ["O", 0.3243, 0.7324, 0.7133], ["O", 0.5894, 0.5354, 0.6142], ["Si", 0.4634, 0.4784, 0.6243], ["Si", 0.6066, 0.1416, 0.933], ["Al", 0.4776, 0.34, 0.5476], ["O", 0.505, 0.2698, 0.8141], ["O", 0.3048, 0.1957, 0.9307], ["O", 0.1585, 0.3886, 0.9021], ["Al", 0.3522, 0.0503, 0.9289], ["O", 0.5, 0.5365, 0.8395], ["O", 0.751, 0.6866, 0.4686], ["O", 0.6351, 0.837, 0.8861], ["O", 0.1046, 0.8034, 0.7164], ["Si", 0.6368, 0.524, 0.8442], ["Al", 0.6658, 0.6707, 0.6928], ["O", 0.8668, 0.6358, 0.7625], ["O", 0.1528, 0.5986, 0.6826], ["Al", 0.3214, 0.7135, 0.609]]}, "definitions": "The barrier for holes is the channel's valence edge less the insulator's, and that for electrons is the insulator's conduction edge less the channel's. By our own rule, the glass's valence edge passes over one filled level for every 20 anions, which in oxides usually puts it 0.2 to 0.7 eV under the highest, and with nitrogen can put it further. Its conduction edge passes over up to as many empty levels that are spread over fewer than ten atoms.", "run_times": ["r²SCAN and HSE06 on the channel's crystal in our DFT code (8 atoms): 44 s on 16 vCPUs (Intel Xeon).", "melt, quench and vibrations of the glass with PET-MAD, 6 runs (121 atoms): 1,973 to 2,787 s each on 4 vCPUs (AMD EPYC).", "r²SCAN relaxation of the glass in our DFT code, 6 runs (121 atoms): 88 to 274 s each on 16 vCPUs (AMD EPYC).", "levels of the glass in our DFT code, once with HSE06 and twice with dielectric-dependent PBE0, 6 runs (121 atoms): 221 to 248 s each on 16 vCPUs (AMD EPYC).", "melt and quench of the insulator on the channel with PET-MAD, 10 runs (247 atoms): 1,041 to 1,520 s each on 16 vCPUs (AMD EPYC, Intel Xeon).", "r²SCAN relaxation of the stack in our DFT code, 10 runs (247 atoms): 175 to 383 s each on 16 vCPUs (AMD EPYC, Intel Xeon)."]}